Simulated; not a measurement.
{"formula": "NdMn2O5", "space_group": "Pbam", "property": "band gap", "method": {"name": "HSE06, without phonons or spin–orbit coupling", "program": "our DFT code", "known_error": "In our tests on 44 magnetic insulators of 3d metals, HSE06 missed the measured gap, mostly an edge of absorption, by 0.7 eV on average, and was usually too wide."}, "notes": ["Whether the gap is direct is judged in the zone of the magnetic cell, which is twice as large as the crystal's primitive cell and folds its bands.", "Real 4f levels can lie within the gap, and absorb light below it.", "Excitations within a partly filled d shell can absorb light far below this gap.", "The remaining notes are on the crystal's structure and ground state.", "Nd is calculated as trivalent, with its 4f electrons held in the core, so their moment and levels are left out. Its PAW file is pslibrary's, regenerated with an added f projector that was set by agreement with VASP.", "r²SCAN+U can choose the wrong magnetic order, or give one to a crystal that really has none."], "structure": {"cell": {"a": 7.518, "b": 8.65, "c": 5.728}, "sites": [["Nd", "4g", 0.1414, 0.3275, 0], ["Mn", "4e", 0, 0, 0.2577], ["Mn", "4h", 0.0888, 0.6492, 0.5], ["O", "4f", 0, 0.5, 0.2781], ["O", "4g", 0.1566, 0.0515, 0], ["O", "4h", 0.1515, 0.0626, 0.5], ["O", "8i", 0.0977, 0.7943, 0.2494]], "relaxed_in": "r²SCAN+U (U = 1.7 eV on Mn)", "starting_structure": "a measured one from the Crystallography Open Database"}, "values": {"band_gap_eV": 3.11, "gap_type": "indirect, but nearly direct", "least_direct_gap_eV": 3.14, "sizes_of_the_largest_moments_within_atomic_spheres_μB": {"Mn": 3.28}}, "measured": ["Measured on NdMn2O5 (phase not stated): ordered moment 2.9 μB (for Mn, 1.5 K, Mn3+ site, helical order, neutron diffraction).", "Measured on NdMn2O5 (phase not stated): ordered moment 2.9 μB (for Mn, 1.5 K, Mn4+ site, helical order, neutron diffraction)."], "ground_state": {"method": "r²SCAN+U", "program": "our DFT code", "energy_above_hull_meV_per_atom": 0, "band_gap_eV": 1.83, "magnetic_order_without_4f_moments": "antiferromagnetic"}, "run_times": {"this_property": ["Our DFT code, HSE06 single point with band energies (64 atoms, 8 k-points, bands at 7 k-points, spin-polarised): 22 min on 32 vCPUs (AMD EPYC)."]}}